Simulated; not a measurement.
{"material": "amorphous Ge₃₂Te₆₈", "nominal_atomic_percent": {"Ge": 32.0, "Te": 68.0}, "how_its_cells_were_made": "A learned potential (a NEP) cooled 6 melts of about 100 atoms (starting temperature 1200 K) at 0.7 K/ps, under 0.3 GPa, and another, PET-MAD, annealed them. VASP, in r²SCAN+rVV10 without spin, then relaxed each glass's atoms and volume at 0 K. The melts were cooled under a load, which was chosen to bring six trial glasses near their measured densities. So fast a quench leaves more disorder than a real glass has, and the composition may really crystallise or unmix.", "cell": "Number 4 of 6. One cell's values scatter about the glass's.", "atoms_in_the_cell": {"Ge": 32, "Te": 68}, "structure": {"method": "A learned potential's quench, last relaxed in r²SCAN+rVV10 by our DFT code.", "cubic_cell_side_angstrom": 14.889, "positions_angstrom": {"Ge": [[3.05, 9.11, 7.38], [12.59, 4.4, 6.09], [7.37, 0.55, 10.57], [5.81, 3.16, 3.08], [2.39, 1.01, 14.55], [2.3, 2.08, 7.78], [14.66, 7.34, 7.46], [7.34, 6.38, 1.53], [8.23, 13.19, 11.06], [3.23, 5.36, 6.12], [7.47, 4.24, 11.02], [13.22, 11.64, 13.97], [11.59, 11.44, 4.28], [6.37, 9.79, 1.46], [8.52, 12.87, 2.5], [5.23, 7.35, 12.92], [14.48, 7.96, 13.67], [13.41, 11.42, 1.55], [11.03, 1.11, 4.85], [5.83, 14.37, 14.6], [0.49, 13.39, 8.1], [0.25, 14.58, 11.7], [4.81, 6.29, 1.25], [8.14, 2.57, 6.31], [11.96, 14.03, 10.12], [8.34, 1.94, 2.11], [14.55, 4.1, 13.61], [9.41, 8.97, 3.31], [11.15, 6.05, 9.92], [10.14, 4.73, 14.1], [4.35, 13.5, 11.47], [10.3, 4.92, 3.16]], "Te": [[7.89, 4.59, 4.44], [9.24, 7.32, 8.41], [1.81, 9.73, 5.15], [7.35, 8.1, 14.26], [9.23, 6.1, 12.01], [8.74, 12.0, 8.78], [10.9, 6.44, 1.06], [10.5, 13.85, 12.34], [4.63, 1.81, 0.79], [9.28, 2.26, 10.73], [12.27, 8.5, 10.19], [7.89, 3.64, 14.82], [0.49, 10.38, 13.14], [13.48, 14.19, 14.0], [12.5, 8.78, 7.27], [4.84, 7.34, 6.92], [4.41, 3.99, 10.27], [0.48, 1.45, 1.38], [13.75, 5.02, 8.36], [2.71, 11.24, 10.58], [7.62, 5.13, 8.38], [2.75, 13.42, 13.67], [11.9, 8.14, 13.28], [11.61, 13.21, 2.3], [0.67, 4.35, 1.12], [0.34, 6.09, 12.01], [6.71, 8.32, 3.61], [5.05, 2.64, 7.74], [5.64, 12.39, 2.43], [5.59, 1.13, 12.37], [1.3, 8.51, 9.25], [13.45, 12.27, 5.89], [1.39, 2.4, 12.48], [2.13, 2.16, 5.1], [4.4, 11.1, 8.39], [3.7, 8.79, 1.29], [3.64, 4.94, 3.19], [1.05, 6.85, 5.17], [5.58, 11.98, 5.14], [2.83, 12.58, 5.72], [9.3, 10.84, 5.27], [3.63, 9.38, 13.45], [13.98, 0.84, 7.62], [11.02, 11.0, 12.75], [1.97, 4.5, 8.91], [7.7, 9.16, 10.22], [2.41, 0.01, 9.45], [11.39, 6.47, 5.05], [4.05, 5.27, 13.85], [4.94, 1.34, 4.91], [13.91, 12.3, 10.13], [10.41, 14.13, 8.02], [0.27, 7.38, 1.17], [10.81, 2.68, 7.06], [9.03, 10.59, 1.1], [12.69, 9.38, 3.03], [6.53, 11.88, 12.5], [6.27, 0.11, 8.25], [11.09, 2.47, 2.48], [8.51, 14.7, 0.42], [13.28, 1.39, 10.43], [1.85, 13.86, 3.37], [5.49, 7.49, 10.33], [8.55, 0.22, 4.93], [13.64, 14.86, 4.83], [12.05, 3.14, 13.27], [1.16, 11.76, 1.74], [14.17, 3.3, 4.41]]}}, "density": {"method": "The volume that VASP's r²SCAN+rVV10 gave after the learned potential's quench.", "known_error": "It was about 4% under the measured density in 32 chalcogenide glasses and films.", "g_per_cm3": 5.53}, "thermal_conductivity": {"method": "Calculated by the harmonic theory of Allen and Feldman, in r²SCAN+rVV10 without spin, by our plane-wave PAW DFT code. That relaxed the cell's atoms again at its volume, to 0.003 eV/Å, and found its force constants by perturbation theory, at 300 eV and Γ. They were interpolated to 4×4×4 wavevectors. The long-ranged forces of the Born charges are left out in this cell, where the filled and empty levels at that k-point, which may be a defect's, lie within 0.5 eV, and the levels there are smeared by 0.05 eV. A mode's diffusivity sums its couplings to the others by the heat flux, and we gave that sum's delta function a Gaussian's standard deviation of 0.28 meV, which is four spacings of the lower half of the modes. The modes have Bose–Einstein statistics, and the structure is frozen at every temperature. Anharmonicity, the long free paths of sound waves, any electrons' heat and a film's interfaces are left out.", "known_error": "It usually reads low, and it failed its check on changes. For about 35 chalcogenide glasses and films at room temperature, it gave a median of about 0.75 of the measured value, and 0.6 to 1.15 for eight in ten. Most bulk selenides read about 0.7, as did Ge₂Sb₂Te₅, the best-measured film, while one laboratory's films and two Te-rich glasses mostly read high. It followed the changes among bulk Ge–Ga–Se glasses, but among like tellurides it did worse than assuming none. Other temperatures are unchecked, and many such glasses soften or crystallise below 600 K.", "at_300_k_w_per_m_k": 0.144, "along_x_y_and_z_at_300_k_w_per_m_k": [0.149, 0.137, 0.147], "by_temperature_w_per_m_k": {"100 K": 0.136, "150 K": 0.141, "200 K": 0.143, "250 K": 0.144, "300 K": 0.144, "400 K": 0.145, "500 K": 0.145, "600 K": 0.145}}, "run_times": ["r²SCAN+rVV10 relaxation, perturbation theory and Allen–Feldman sums in our DFT code (100 atoms): 2,744 s on 16 vCPUs (AMD EPYC)."]}